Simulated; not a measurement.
{"formula": "KAgF5", "space_group": "C2/m", "property": "relaxed structure and formation energy", "method": {"name": "r²SCAN", "program": "dft", "known_error": "On oxides and halides in our tests, it missed measured formation enthalpies by 0.07 eV per atom and volumes by 1% on average. Its competing phases and elements may have used any of our builds. Put on one zero, their energies agreed within 0.13 meV per atom in nine of ten, but about one magnetic run in fifty ended in another state."}, "notes": ["A learned potential took the relaxation's first steps, and DFT finished it. No distortion of lower symmetry was looked for, except any that an order of spins or orbitals brings, so the crystal may be unstable against one.", "The hull is built from a list of measured and predicted phases of these elements, in the same method. Most of those were relaxed by a learned potential and then loosely by DFT, which in a few left the potential's cell as it was.", "In our tests the cohesive energies of 22 transition metals missed by 0.4 eV per atom on average, and a compound carries its elements' errors in proportion.", "The states at the Fermi level are averaged over about 0.1 eV.", "A label such as F1 counts that element's sites, in the structure's order.", "The formation energy is relative to bcc K, fcc Ag and F₂ molecules."], "caution": "Some of these results are doubtful; see the notes after them.", "structure": {"cell": {"a": 9.01, "b": 4.16, "c": 5.989, "beta": 113.32}, "sites": [["K", "2a", 0, 0, 0], ["Ag", "2d", 0, 0.5, 0.5], ["F", "2c", 0, 0, 0.5], ["F", "4i", 0.332, 0, 0.1802], ["F", "4i", 0.3575, 0, 0.666]], "relaxed_in": "r²SCAN", "before_relaxation": {"source": "a guess, made by putting other elements into another crystal's structure, and relaxing or resizing it with learned potentials", "space_group": "C2/m", "cell": {"a": 9.296, "b": 4.162, "c": 6.053, "beta": 115.49}, "sites": [["K", "2a", 0, 0, 0], ["Ag", "2d", 0, 0.5, 0.5], ["F", "2c", 0, 0, 0.5], ["F", "4i", 0.3286, 0, 0.1785], ["F", "4i", 0.365, 0, 0.6656]]}}, "values": {"formation_energy_eV_per_atom": -1.684, "energy_above_hull_meV_per_atom": 4, "cohesive_energy_eV_per_atom": 2.84, "band_gap_eV": 0.0, "states_at_fermi_level_per_eV_per_atom": 0.07, "unenhanced_sommerfeld_coefficient_mJ_per_K2_per_mol_of_atoms": 0.17, "density_g_per_cm3": 3.9, "volume_Å3_per_atom": 14.72, "magnetic_order": "none", "dimensions_of_bonding": 3, "is_polar": false, "nearest_neighbours_Å": {"Ag–F": 1.91, "K–F": 2.75}, "neighbours": {"K": "12 F at 2.75 to 3.01 Å [KF₁₂ cuboctahedron]", "Ag": "6 F (4 at 1.91 and 2 at 2.08 Å) [AgF₆ octahedron, angles 85 to 95°]", "F1": "2 Ag at 2.08 Å (180° apart) and 2 K at 2.99 Å", "F2": "1 Ag at 1.91 Å and 3 K (1 at 2.75 and 2 at 3.01 Å)", "F3": "1 Ag at 1.91 Å and 2 K at 2.82 Å"}, "shortest_distances_of_other_pairs_Å": {"K–Ag": 3.65}, "lowest_mixture_of_other_formulas": [{"formula": "KAgF6", "space_group": "R-3", "share_of_atoms": 0.571, "formation_energy_eV_per_atom": -1.508, "structure_is_from": "our own calculations"}, {"formula": "KAgF4", "space_group": "I4/mcm", "share_of_atoms": 0.429, "formation_energy_eV_per_atom": -1.927, "structure_is_from": "the Materials Project"}], "energy_above_that_mixture_meV_per_atom": 4}, "notes_on_the_results": {"notes": ["Through its 6 F, Ag shares corners with 2 Ag (Ag–F–Ag 180°). That count leaves out K.", "Another structure of this formula, one from Alexandria in space group C2/c, lies 18 meV per atom above the crystal.", "The relaxed crystal is itself among the listed phases, one built by analogy with a form of CsAgF₅.", "No lower state came from starting with parallel or opposed spins.", "By the formula's charges, there are holes on its Ag or its anions, which r²SCAN may spread too far. So the real crystal may have moments or a gap, as most other salts with such holes do in our calculations."]}, "run_times": {"relaxation_and_ground_state": ["The learned potential PET-MAD, first guess at the structure, which DFT may not use (7 atoms): 19 s on 4 vCPUs (Intel Xeon).", "r²SCAN single point, 5 runs (7 atoms): from 11 s (288 k-points, light settings) to 25 s (288 k-points, spin-polarised, light settings) on 4 vCPUs (Intel Xeon), summing to 86 s.", "r²SCAN single point, 5 runs: from 4 s to 10 s (both of those: 14 atoms, 144 k-points, spin-polarised, light settings) on 16 vCPUs, summing to 33 s.", "r²SCAN relaxation (7 atoms, 400 k-points, 7 steps): 17 s on 16 vCPUs (Intel Xeon).", "r²SCAN single point with band energies (7 atoms, 480 k-points, bands at 577 k-points): 15 s on 16 vCPUs (Intel Xeon).", "Together these used 24 vCPU-minutes."]}}